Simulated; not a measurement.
{"formula": "RbPaSe2S", "space_group": "P4/mmm", "property": "Bader charges", "method": {"name": "r²SCAN+rVV10, with Bader's analysis of the density", "program": "our DFT code", "known_error": "In our tests on over 100 crystals, our DFT code's and VASP's mean charges of an element differed by 0.01 e in the median, and by about 0.3 e at most, in perchlorates, where our DFT code's match a calculation with all the electrons."}, "notes": ["A Bader charge is not an oxidation state: in a salt it's usually smaller, and in an alloy it also counts how the atoms share the space.", "Our own script averages the atoms' charges, and gives any maximum of the density on a bond between two like atoms of a non-metal or metalloid to those atoms.", "The values leave out spin–orbit coupling.", "The remaining notes are on the crystal's structure and ground state.", "Few compounds of Pa have been made, so a missing competing phase is likelier than usual.", "With spin–orbit coupling a gap in r²SCAN+rVV10 is usually too narrow, so it needn't be nearer the real one than the gap without."], "caution": "The crystal's structure or ground state is in some doubt; see the notes after the results.", "values": {"mean_charges_e": {"Rb": 0.85, "Pa": 2.23, "Se": -1.01, "S": -1.06}, "mean_basin_volumes_Å3": {"Rb": 29.5, "Pa": 19.3, "Se": 37.5, "S": 33.0}}, "structure": {"cell": {"a": 5.486, "c": 5.21}, "sites": [["Rb", "1a", 0, 0, 0], ["Pa", "1d", 0.5, 0.5, 0.5], ["Se", "2e", 0, 0.5, 0.5], ["S", "1c", 0.5, 0.5, 0]], "relaxed_in": "r²SCAN+rVV10", "starting_structure": "a calculated one from the Alexandria database"}, "ground_state": {"method": "r²SCAN+rVV10", "program": "our DFT code", "energy_above_hull_meV_per_atom": 8, "magnetic_order": "none"}, "notes_on_the_results": {"notes": ["The remaining notes are on the crystal's structure and ground state.", "At its size, the gap in r²SCAN+rVV10 is typically 20 to 40% too narrow, by our tests, and can be under half the real one."]}, "run_times": {"this_property": ["Our DFT code, r²SCAN+rVV10 single point with Bader charges (5 atoms, 250 k-points): 26 s on 4 vCPUs (Intel Xeon)."]}}